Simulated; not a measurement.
{"material": "amorphous Ta₀.₇Dy₀.₃O₂.₂ on 4H-SiC", "family": "amorphous insulators on GaN and silicon carbide", "design": {"channel": "4H-SiC", "host": "Ta", "guest": "Dy", "share": 0.3, "nitrogen": 0}, "what": "one cell of amorphous Ta₀.₇Dy₀.₃O₂.₂", "formula": "Dy9Ta21O66", "method": "Quenched from the melt with the learned potential PET-MAD, which also gave the vibrations, and relaxed with its cell in r²SCAN (our DFT code). The gap with vibrations is from one snapshot, so its difference from the gap at rest is noisy. A gap is at Γ. It passes over one filled level for every 20 anions, and up to as many empty ones that are spread over fewer than ten atoms. The optical permittivity is from r²SCAN in VASP.", "check_against_measurements": {"summary": "Barriers for holes were compared with 18 photoemission values from three groups, mostly of simple oxides on GaN. A change of insulator within one group's values was 0.63 eV off, against 1.03 eV for predicting no change, but among the metal oxides alone it was hardly better than predicting no change. Barriers for electrons failed the same check (1.6 eV off, no better than no change), and oxynitrides, the interface's own dipole and the other properties are unchecked.", "properties": {"barrier for holes": {"bar": "missed, with an error in a change of 0.63 eV, where 0.5 was allowed and predicting no change gives 1.03", "least_change_taken_as_resolved": "0.65 eV"}}, "failed": {"barrier for electrons": "an error in a change of 1.63 eV, against a bar of 0.50 and 1.60 for predicting no change"}}, "known_limit": "Against 12 measured cases on GaN and SiC, ten of this method's conduction edges were within about 0.8 eV, as often high as low. MgO's was about 3 eV too low, and that of an oxide of Al and Ti 1.5 eV too high. So a change in the barrier for electrons between insulators was no better than predicting none. Where our DFT code holds a lanthanide's 4f shell in the core, it uses pslibrary's PAW files with an added f projector. That projector was set by agreement with VASP, so a repeat in VASP isn't wholly independent.", "caveats": ["The learned potential treated Dy as Y. DFT has Dy with its 4f shell in the core, so the edges leave out any 4f levels.", "By our own rule, a cell is partly crystallised if its cations' strongest Bragg peak is over half a perfect crystal's. Glassy ones have 0.15 to 0.4 of it, and some lie between.", "The hybrid's gaps of these glasses can miss those of real films by about 2 eV either way. Silica's is 9.9 eV against a measured 8.9 (Afanas'ev and Stesmans, 2000), and MgO's barriers on GaN are 2.3 eV for holes and 0.1 for electrons, against a measured 1.2 and 2.8 (Supardan and colleagues, 2019)."], "quench_ps": 14.4, "partly_crystallised": false, "density_g_cm3": 7.675, "optical_permittivity_zz": 3.939, "gap_ev": {"r2scan": 3.996, "hse06": 5.063, "dielectric_dependent_pbe0": 5.867, "dielectric_dependent_pbe0_with_vibrations": 5.754}, "cations": {"Dy": {"anions_around": 6.667, "median_bond_angstrom": 2.317}, "Ta": {"anions_around": 5.571, "median_bond_angstrom": 1.964}}, "largest_force_left_ev_angstrom": 0.032, "structure_from_learned_potential": {"lattice_angstrom": [[11.176, 0.0, 0.0], [0.0, 11.176, 0.0], [0.0, 0.0, 11.176]], "sites_fractional": [["Ta", 0.6961, 0.1726, 0.1251], ["O", 0.2795, 0.2072, 0.6035], ["Ta", 0.6757, 0.1012, 0.7064], ["O", 0.384, 0.6414, 0.7383], ["O", 0.3197, 0.2249, 0.2907], ["O", 0.5215, 0.3549, 0.4352], ["Ta", 0.9369, 0.7641, 0.4931], ["Dy", 0.2447, 0.5732, 0.8596], ["Ta", 0.9438, 0.0396, 0.103], ["Ta", 0.0717, 0.4379, 0.0711], ["Ta", 0.405, 0.8068, 0.3414], ["Ta", 0.166, 0.9905, 0.8619], ["Ta", 0.0042, 0.0417, 0.574], ["O", 0.7121, 0.339, 0.1508], ["O", 0.8657, 0.0816, 0.6705], ["O", 0.0424, 0.0887, 0.2252], ["O", 0.1088, 0.4238, 0.4383], ["O", 0.049, 0.6062, 0.0153], ["Dy", 0.4207, 0.0995, 0.9199], ["O", 0.5894, 0.7022, 0.872], ["O", 0.4619, 0.0917, 0.4648], ["O", 0.5858, 0.8526, 0.3366], ["O", 0.7334, 0.2107, 0.8131], ["O", 0.3676, 0.2426, 0.045], ["O", 0.0878, 0.837, 0.8572], ["O", 0.8579, 0.3682, 0.4609], ["Ta", 0.5313, 0.5014, 0.3173], ["O", 0.9401, 0.9387, 0.4481], ["O", 0.8521, 0.1766, 0.0384], ["Ta", 0.3231, 0.8369, 0.0779], ["O", 0.6739, 0.2199, 0.5716], ["O", 0.6718, 0.9617, 0.5779], ["O", 0.792, 0.4378, 0.6699], ["O", 0.0558, 0.6406, 0.4885], ["O", 0.6845, 0.9579, 0.8227], ["Ta", 0.3207, 0.3454, 0.1578], ["O", 0.3294, 0.9385, 0.2725], ["O", 0.2517, 0.9877, 0.0138], ["O", 0.0912, 0.0755, 0.7258], ["O", 0.6037, 0.7031, 0.6225], ["Ta", 0.6151, 0.8506, 0.9313], ["O", 0.4417, 0.8482, 0.5159], ["O", 0.8462, 0.7228, 0.8568], ["O", 0.0298, 0.3487, 0.944], ["Dy", 0.9247, 0.2041, 0.8369], ["O", 0.018, 0.057, 0.9492], ["O", 0.9926, 0.8501, 0.6384], ["Dy", 0.3451, 0.0211, 0.6], ["O", 0.6962, 0.8313, 0.0691], ["O", 0.4225, 0.7411, 0.1846], ["Ta", 0.2031, 0.2701, 0.7318], ["O", 0.5076, 0.1024, 0.7358], ["O", 0.985, 0.7764, 0.3186], ["O", 0.8767, 0.6595, 0.6309], ["O", 0.1416, 0.3291, 0.189], ["O", 0.7717, 0.7606, 0.4394], ["O", 0.0168, 0.1697, 0.4754], ["Ta", 0.7042, 0.3806, 0.5366], ["O", 0.4852, 0.3702, 0.2089], ["O", 0.0405, 0.3166, 0.7023], ["O", 0.4844, 0.6404, 0.4147], ["O", 0.4664, 0.9116, 0.9922], ["Ta", 0.4574, 0.5953, 0.6032], ["O", 0.9251, 0.4236, 0.1677], ["Ta", 0.2048, 0.56, 0.3964], ["Ta", 0.9819, 0.7342, 0.7696], ["O", 0.8533, 0.6517, 0.1677], ["O", 0.2375, 0.1679, 0.8627], ["Dy", 0.1322, 0.9325, 0.3281], ["O", 0.1641, 0.8102, 0.1543], ["O", 0.5953, 0.1306, 0.0086], ["Dy", 0.7717, 0.832, 0.2407], ["O", 0.5941, 0.1487, 0.2619], ["Dy", 0.7171, 0.5932, 0.7746], ["Dy", 0.0039, 0.2974, 0.3341], ["O", 0.169, 0.9776, 0.5126], ["O", 0.6755, 0.4991, 0.4075], ["Ta", 0.6191, 0.8282, 0.5074], ["O", 0.5635, 0.4731, 0.641], ["O", 0.1045, 0.5815, 0.2413], ["O", 0.3307, 0.4969, 0.2964], ["O", 0.2977, 0.7275, 0.9666], ["O", 0.2524, 0.7367, 0.3805], ["O", 0.3065, 0.5443, 0.5324], ["Ta", 0.0248, 0.7051, 0.1569], ["O", 0.9424, 0.8706, 0.1114], ["O", 0.3075, 0.9544, 0.7826], ["O", 0.7896, 0.0336, 0.1943], ["Ta", 0.4722, 0.2103, 0.3582], ["Ta", 0.7691, 0.5005, 0.1193], ["Dy", 0.9804, 0.4739, 0.5959], ["O", 0.6224, 0.565, 0.1888], ["O", 0.247, 0.4628, 0.0402], ["O", 0.0719, 0.5928, 0.7577], ["O", 0.2826, 0.4064, 0.7716], ["O", 0.7589, 0.5065, 0.9595]]}, "structure_after_r2scan": {"lattice_angstrom": [[11.069, 0.311, 0.317], [0.311, 11.059, 0.466], [0.317, 0.466, 11.204]], "sites_fractional": [["Ta", 0.6859, 0.1685, 0.1499], ["O", 0.316, 0.1947, 0.5587], ["Ta", 0.6752, 0.1107, 0.7112], ["O", 0.4051, 0.6261, 0.7451], ["O", 0.333, 0.2081, 0.2997], ["O", 0.4759, 0.3523, 0.4339], ["Ta", 0.9249, 0.7805, 0.4998], ["Dy", 0.2503, 0.5595, 0.8491], ["Ta", 0.9376, 0.0317, 0.082], ["Ta", 0.0698, 0.4238, 0.0653], ["Ta", 0.4144, 0.8028, 0.3242], ["Ta", 0.169, 0.9848, 0.8483], ["Ta", 0.0028, 0.0541, 0.5632], ["O", 0.7126, 0.3369, 0.1532], ["O", 0.8804, 0.0981, 0.6824], ["O", 0.0473, 0.0654, 0.1848], ["O", 0.1371, 0.4301, 0.486], ["O", 0.0501, 0.5987, 0.0304], ["Dy", 0.4395, 0.0869, 0.9227], ["O", 0.5842, 0.6819, 0.8898], ["O", 0.4849, 0.0299, 0.49], ["O", 0.5768, 0.8666, 0.3359], ["O", 0.7126, 0.2168, 0.818], ["O", 0.3535, 0.2133, 0.0437], ["O", 0.068, 0.8427, 0.8614], ["O", 0.8825, 0.4398, 0.4776], ["Ta", 0.5166, 0.4877, 0.3094], ["O", 0.9408, 0.9528, 0.4475], ["O", 0.8346, 0.1739, 0.032], ["Ta", 0.3257, 0.8122, 0.061], ["O", 0.6894, 0.2446, 0.5709], ["O", 0.6965, 0.9838, 0.5817], ["O", 0.8119, 0.4246, 0.7009], ["O", 0.0546, 0.6579, 0.5012], ["O", 0.6722, 0.9693, 0.8326], ["Ta", 0.3236, 0.3223, 0.1495], ["O", 0.3326, 0.9343, 0.2462], ["O", 0.2511, 0.9711, 0.9948], ["O", 0.1277, 0.0658, 0.6855], ["O", 0.5979, 0.7514, 0.6338], ["Ta", 0.6361, 0.8252, 0.9312], ["O", 0.4213, 0.8125, 0.5158], ["O", 0.8121, 0.7526, 0.8599], ["O", 0.024, 0.3507, 0.9404], ["Dy", 0.9027, 0.2348, 0.8349], ["O", 0.0136, 0.0667, 0.923], ["O", 0.9857, 0.8583, 0.6416], ["Dy", 0.3109, 0.9852, 0.5894], ["O", 0.6804, 0.8156, 0.0831], ["O", 0.4247, 0.7246, 0.1802], ["Ta", 0.224, 0.2586, 0.6941], ["O", 0.5079, 0.1244, 0.734], ["O", 0.9687, 0.7824, 0.3196], ["O", 0.8679, 0.6715, 0.648], ["O", 0.1459, 0.3219, 0.1963], ["O", 0.7598, 0.7878, 0.4505], ["O", 0.0031, 0.1913, 0.4627], ["Ta", 0.7255, 0.4048, 0.5467], ["O", 0.4701, 0.3876, 0.1788], ["O", 0.0574, 0.3036, 0.7008], ["O", 0.4958, 0.6315, 0.3988], ["O", 0.4707, 0.8898, 0.9773], ["Ta", 0.4641, 0.6394, 0.5925], ["O", 0.9287, 0.415, 0.1772], ["Ta", 0.2119, 0.5762, 0.417], ["Ta", 0.9662, 0.7504, 0.7826], ["O", 0.8516, 0.6409, 0.1824], ["O", 0.2596, 0.1484, 0.827], ["Dy", 0.1315, 0.9239, 0.3081], ["O", 0.1648, 0.7898, 0.1497], ["O", 0.5822, 0.1271, 0.0463], ["Dy", 0.7667, 0.8229, 0.2436], ["O", 0.5883, 0.1651, 0.3015], ["Dy", 0.7137, 0.5933, 0.7743], ["Dy", 0.0221, 0.3601, 0.3561], ["O", 0.1631, 0.9829, 0.4802], ["O", 0.6689, 0.4498, 0.3891], ["Ta", 0.6068, 0.8799, 0.5107], ["O", 0.6009, 0.5179, 0.6163], ["O", 0.0906, 0.5694, 0.2758], ["O", 0.3291, 0.5088, 0.3117], ["O", 0.3006, 0.7007, 0.9625], ["O", 0.25, 0.7488, 0.3745], ["O", 0.312, 0.5801, 0.5483], ["Ta", 0.0211, 0.694, 0.17], ["O", 0.9347, 0.8581, 0.0981], ["O", 0.2954, 0.9027, 0.7687], ["O", 0.7871, 0.023, 0.201], ["Ta", 0.4519, 0.1931, 0.4089], ["Ta", 0.7694, 0.4974, 0.1231], ["Dy", 0.9941, 0.491, 0.6274], ["O", 0.6187, 0.5637, 0.1822], ["O", 0.2476, 0.4433, 0.0255], ["O", 0.066, 0.6061, 0.7734], ["O", 0.2817, 0.3944, 0.7437], ["O", 0.7798, 0.5131, 0.9617]]}, "run_times": ["r²SCAN and HSE06 on the channel's crystal in our DFT code (8 atoms): 8 s on 16 vCPUs (Intel Xeon).", "melt, quench and vibrations of the glass with PET-MAD, 6 runs (96 atoms): 2,187 to 2,338 s each on 4 vCPUs (AMD EPYC).", "r²SCAN relaxation of the glass in our DFT code, 6 runs (96 atoms): 128 to 1,449 s each on 16 vCPUs (AMD EPYC, Intel Xeon).", "levels of the glass in our DFT code, once with HSE06 and twice with dielectric-dependent PBE0, 6 runs (96 atoms): 197 to 603 s each on 16 vCPUs (AMD EPYC, Intel Xeon).", "melt and quench of the insulator on the channel with PET-MAD, 10 runs (276 atoms): 785 to 4,200 s each on 16 vCPUs (AMD EPYC, Intel Xeon).", "r²SCAN relaxation of the stack in our DFT code, 10 runs (372 atoms): 225 to 740 s each on 16 vCPUs (Intel Xeon)."]}